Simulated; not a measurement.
{"series": "Ions by the loss of O from ReOₙ(NMe2), in the gas", "what_changes": "the number of O ligands, n", "about": "These values are gathered from the members' own records, and the series may have further members that aren't given here. A pair of members is compared in the methods that have both. The methods disagree on it if two put it in opposite orders, each by more than any stated margin, and it's otherwise too close to tell if one is within that margin. Signs are counted likewise. A percentage is null where the mean size is within the margin. Agreement between methods doesn't show that they're right.", "quantities": [{"quantity": "the threshold at 0 K of dissociative attachment, with the electron on what is lost, in eV", "methods_and_checks": ["A threshold is the least energy that an electron has to bring for the parts at rest, with no barrier or resonance calculated, and a negative one means that the step gives out energy. Single points in PySCF, in a triple-zeta basis with diffuse functions (quadruple zeta for CCSD(T)), on ωB97X-D3(BJ) structures, with a shared spin–orbit shift and, unless the value is vertical, zero-point energy. A member may never have been made. Each ion has the lowest form that any start reached. Other isomers weren't searched for, and may lie lower. Thresholds of attachment aren't checked against measurements."], "members": [{"member": "e⁻ + ReO(NMe2) → Re(NMe2) + O⁻", "ωB97M-V": 5.27, "PBE0-D3(BJ)": 5.52, "r²SCAN-D4": 5.92, "B2GP-PLYP-D3(BJ)": 5.75, "CCSD(T)": 5.53}, {"member": "e⁻ + ReO2(NMe2) → ReO(NMe2) + O⁻", "ωB97M-V": 5.64, "PBE0-D3(BJ)": 5.78, "r²SCAN-D4": 6.02, "B2GP-PLYP-D3(BJ)": 6.14, "CCSD(T)": 5.97}], "agreement": {"margin": 0.05, "all methods": {"on_each_member's_sign": {"agree": 2, "disagree": 0}, "on_each_pair's_order": {"agree": 1, "disagree": 0}}, "PBE0-D3(BJ) against ωB97M-V": {"on_each_member's_sign": {"agree": 2, "disagree": 0}, "on_each_pair's_order": {"agree": 1, "disagree": 0}, "mean_difference": 0.195, "mean_absolute_difference_as_percent_of_the_mean_size": 3.6, "mean_absolute_difference_in_changes_between_members_as_percent_of_their_mean_size": 29.7}, "r²SCAN-D4 against ωB97M-V": {"on_each_member's_sign": {"agree": 2, "disagree": 0}, "on_each_pair's_order": {"agree": 1, "disagree": 0}, "mean_difference": 0.515, "mean_absolute_difference_as_percent_of_the_mean_size": 9.4, "mean_absolute_difference_in_changes_between_members_as_percent_of_their_mean_size": 73.0}, "B2GP-PLYP-D3(BJ) against ωB97M-V": {"on_each_member's_sign": {"agree": 2, "disagree": 0}, "on_each_pair's_order": {"agree": 1, "disagree": 0}, "mean_difference": 0.49, "mean_absolute_difference_as_percent_of_the_mean_size": 9.0, "mean_absolute_difference_in_changes_between_members_as_percent_of_their_mean_size": 5.4}, "CCSD(T) against ωB97M-V": {"on_each_member's_sign": {"agree": 2, "disagree": 0}, "on_each_pair's_order": {"agree": 1, "disagree": 0}, "mean_difference": 0.295, "mean_absolute_difference_as_percent_of_the_mean_size": 5.4, "mean_absolute_difference_in_changes_between_members_as_percent_of_their_mean_size": 18.9}}}, {"quantity": "the threshold at 0 K of dissociative ionisation, in eV", "methods_and_checks": ["A threshold is the least energy that an electron has to bring for the parts at rest, with no barrier or resonance calculated, and a negative one means that the step gives out energy. Single points in PySCF, in a triple-zeta basis with diffuse functions (quadruple zeta for CCSD(T)), on ωB97X-D3(BJ) structures, with a shared spin–orbit shift and, unless the value is vertical, zero-point energy. A member may never have been made. Each ion has the lowest form that any start reached. Other isomers weren't searched for, and may lie lower. The check that follows covers only the members that are marked as within it. On 16 measured thresholds of dissociative ionisation (of halomethanes, three hydrides and three carbonyls), ωB97M-V is off by a mean of 0.25 eV (2.1%), which passes the limit of 3% that was set beforehand, as do its trends."], "members": [{"member": "e⁻ + ReO(NMe2) → Re(NMe2)⁺ + O + 2 e⁻", "note": "CCSD(T) is unsure, since its triples move it by 0.83 eV for this value. The quartet of Re(NMe2)⁺ lies too close to its sextet to be sure of its spin.", "ωB97M-V": 13.7, "PBE0-D3(BJ)": 13.42, "r²SCAN-D4": 13.83, "B2GP-PLYP-D3(BJ)": 13.89, "CCSD(T)": 13.74}, {"member": "e⁻ + ReO2(NMe2) → ReO(NMe2)⁺ + O + 2 e⁻", "note": "CCSD(T) is unsure, since its triples move it by 0.61 eV for this value.", "ωB97M-V": 14.59, "PBE0-D3(BJ)": 14.35, "r²SCAN-D4": 14.65, "B2GP-PLYP-D3(BJ)": 14.8, "CCSD(T)": 14.69}], "agreement": {"margin": 0.05, "all methods": {"on_each_member's_sign": {"agree": 2, "disagree": 0}, "on_each_pair's_order": {"agree": 1, "disagree": 0}}, "PBE0-D3(BJ) against ωB97M-V": {"on_each_member's_sign": {"agree": 2, "disagree": 0}, "on_each_pair's_order": {"agree": 1, "disagree": 0}, "mean_difference": -0.26, "mean_absolute_difference_as_percent_of_the_mean_size": 1.8, "mean_absolute_difference_in_changes_between_members_as_percent_of_their_mean_size": 4.5}, "r²SCAN-D4 against ωB97M-V": {"on_each_member's_sign": {"agree": 2, "disagree": 0}, "on_each_pair's_order": {"agree": 1, "disagree": 0}, "mean_difference": 0.095, "mean_absolute_difference_as_percent_of_the_mean_size": 0.7, "mean_absolute_difference_in_changes_between_members_as_percent_of_their_mean_size": 7.9}, "B2GP-PLYP-D3(BJ) against ωB97M-V": {"on_each_member's_sign": {"agree": 2, "disagree": 0}, "on_each_pair's_order": {"agree": 1, "disagree": 0}, "mean_difference": 0.2, "mean_absolute_difference_as_percent_of_the_mean_size": 1.4, "mean_absolute_difference_in_changes_between_members_as_percent_of_their_mean_size": 2.2}, "CCSD(T) against ωB97M-V": {"on_each_member's_sign": {"agree": 2, "disagree": 0}, "on_each_pair's_order": {"agree": 1, "disagree": 0}, "mean_difference": 0.07, "mean_absolute_difference_as_percent_of_the_mean_size": 0.5, "mean_absolute_difference_in_changes_between_members_as_percent_of_their_mean_size": 6.7}}}, {"quantity": "the threshold at 0 K of dissociative attachment, with the electron on what remains, in eV", "methods_and_checks": ["A threshold is the least energy that an electron has to bring for the parts at rest, with no barrier or resonance calculated, and a negative one means that the step gives out energy. Single points in PySCF, in a triple-zeta basis with diffuse functions (quadruple zeta for CCSD(T)), on ωB97X-D3(BJ) structures, with a shared spin–orbit shift and, unless the value is vertical, zero-point energy. A member may never have been made. Each ion has the lowest form that any start reached. Other isomers weren't searched for, and may lie lower. Thresholds of attachment aren't checked against measurements."], "members": [{"member": "e⁻ + ReO(NMe2) → Re(NMe2)⁻ + O", "note": "CCSD(T) is unsure, since its triples move it by 0.67 eV for this value.", "ωB97M-V": 6.1, "PBE0-D3(BJ)": 6.24, "r²SCAN-D4": 6.73, "B2GP-PLYP-D3(BJ)": 6.56, "CCSD(T)": 6.14}, {"member": "e⁻ + ReO2(NMe2) → ReO(NMe2)⁻ + O", "ωB97M-V": 5.87, "PBE0-D3(BJ)": 5.97, "r²SCAN-D4": 6.37, "B2GP-PLYP-D3(BJ)": 6.27, "CCSD(T)": 6.03}], "agreement": {"margin": 0.05, "all methods": {"on_each_member's_sign": {"agree": 2, "disagree": 0}, "on_each_pair's_order": {"agree": 1, "disagree": 0}}, "PBE0-D3(BJ) against ωB97M-V": {"on_each_member's_sign": {"agree": 2, "disagree": 0}, "on_each_pair's_order": {"agree": 1, "disagree": 0}, "mean_difference": 0.12, "mean_absolute_difference_as_percent_of_the_mean_size": 2.0, "mean_absolute_difference_in_changes_between_members_as_percent_of_their_mean_size": 17.4}, "r²SCAN-D4 against ωB97M-V": {"on_each_member's_sign": {"agree": 2, "disagree": 0}, "on_each_pair's_order": {"agree": 1, "disagree": 0}, "mean_difference": 0.565, "mean_absolute_difference_as_percent_of_the_mean_size": 9.4, "mean_absolute_difference_in_changes_between_members_as_percent_of_their_mean_size": 56.5}, "B2GP-PLYP-D3(BJ) against ωB97M-V": {"on_each_member's_sign": {"agree": 2, "disagree": 0}, "on_each_pair's_order": {"agree": 1, "disagree": 0}, "mean_difference": 0.43, "mean_absolute_difference_as_percent_of_the_mean_size": 7.2, "mean_absolute_difference_in_changes_between_members_as_percent_of_their_mean_size": 26.1}, "CCSD(T) against ωB97M-V": {"on_each_member's_sign": {"agree": 2, "disagree": 0}, "on_each_pair's_order": {"agree": 1, "disagree": 0}, "mean_difference": 0.1, "mean_absolute_difference_as_percent_of_the_mean_size": 1.7, "mean_absolute_difference_in_changes_between_members_as_percent_of_their_mean_size": 52.2}}}]}